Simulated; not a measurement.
{"formula": "Y2VO5", "space_group": "C2/c", "property": "core-level binding energy in X-ray photoemission", "of": {"line": "Y 3d5/2"}, "method": {"name": "r²SCAN+U (U = 1 eV on V) without the valence electrons' spin–orbit coupling, with a core electron taken out of one atom in a supercell of 96 atoms, and the valence electrons relaxed (ΔSCF)", "program": "dft", "known_error": "We have set no line with a U against a measurement. Without one, r²SCAN's own energies in crystals with a gap were usually too high, by up to 1.3 eV for a 1s line and 3.8 for others."}, "notes": ["The spins were started in the crystal's ferromagnetic order.", "Counted from the valence band's top, an energy tells as much of that top as of the atom's charge, and a spectrum that is counted from the Fermi level would lie higher.", "The sites of Y are numbered as the structure lists them, and a value without a site is the mean over its atoms.", "The energies are the calculation's own, with no measured line to set their scale. In the supercell, the DFT code's search for a lower state of the electrons was off. Satellites, vibrations and surfaces are left out.", "The remaining notes are on the crystal's structure and ground state.", "r²SCAN+U can choose the wrong magnetic order, or give one to a crystal that really has none.", "A U can give moments to a compound with one d electron that really has none, as it does the metal SrVO₃, and VO₂, whose ions really pair."], "caution": "The crystal's structure or ground state is in some doubt; see the notes after the results.", "structure": {"cell": {"a": 15.083, "b": 6.828, "c": 10.261, "beta": 121.76}, "sites": [["Y", "8f", 0.0326, 0.2396, 0.4558], ["Y", "8f", 0.1339, 0.1418, 0.8328], ["V", "8f", 0.1856, 0.4037, 0.3102], ["O", "8f", 0.0202, 0.1036, 0.903], ["O", "8f", 0.0781, 0.515, 0.1473], ["O", "8f", 0.1115, 0.191, 0.3084], ["O", "8f", 0.194, 0.1595, 0.6675], ["O", "8f", 0.2064, 0.4299, 0.9577]], "relaxed_in": "r²SCAN+U (U = 1 eV on V)", "starting_structure": "a calculated one from the Materials Project"}, "values": {"binding_energy_from_the_valence_band_top_eV": 157.56, "binding_energy_from_the_valence_band_top_by_site_eV": {"Y1": 157.68, "Y2": 157.44}, "counted_from": "the valence band's top"}, "ground_state": {"method": "r²SCAN+U", "program": "dft", "energy_above_hull_meV_per_atom": 68, "magnetic_order": "ferromagnetic", "kind_of_order_is_decided_in_this_method": false}, "notes_on_the_results": {"notes": ["The same calculation in plain r²SCAN gives a mean of 157.94 eV.", "The hole leaves the supercell charged. The DFT code adds 0.42 eV for its periodic images, with the electrons' permittivity of 4.3 to 4.7 that it gives in PBEsol+U.", "The remaining notes are on the crystal's structure and ground state.", "The magnetic order is undecided, since the lowest states are too close to rank with confidence.", "The gap depends on the order: in r²SCAN+U and on the same k-points, another state, with opposed spins and no net moment, has a gap that is 0.10 eV wider."]}, "run_times": {"this_property": ["r²SCAN+U single point (32 atoms, 18 k-points, spin-polarised): 10 s on 16 vCPUs (AMD EPYC).", "PBEsol+U DFPT permittivity and Born charges with their ground state (32 atoms, 100 k-points, spin-polarised): 15 min on 32 vCPUs (AMD EPYC).", "pydefect, image-charge correction: 1 s on 4 vCPUs (AMD EPYC).", "r²SCAN+U ΔSCF core-level binding energy from a ground state and a core-hole run, 2 runs (96 atoms, 6 k-points, spin-polarised): 4.6 to 6.2 min each on 16 vCPUs (AMD EPYC).", "r²SCAN single point (32 atoms, 18 k-points, spin-polarised): 23 s on 16 vCPUs (AMD EPYC).", "r²SCAN ΔSCF core-level binding energy from a ground state and a core-hole run, 2 runs (96 atoms, 6 k-points, spin-polarised): 2.8 to 4.0 min each on 16 vCPUs (AMD EPYC).", "Together these used 13 vCPU-hours."]}}